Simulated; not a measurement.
{"formula": "VCoNi2", "space_group": "I-4m2", "property": "magnetic ordering temperature, exchange couplings and magnons", "method": {"name": "r²SCAN linear response, with a classical Monte Carlo", "program": "The DFT code and UppASD 6.0.2"}, "notes": ["The spins are turned slightly, with all the electrons free to relax, and the energy is mapped on E = −Σ J e·e over pairs of unit vectors, so a positive J favours parallel spins.", "The Curie–Weiss temperature is much rougher than an ordering temperature, and can have the wrong sign where couplings compete.", "A coupling's neighbours are the number of such pairs that an atom of its first site has, on average.", "An element's sites are numbered as they come in the structure.", "The remaining notes are on the crystal's structure and ground state.", "r²SCAN puts the magnetic metals Cr, Fe and Co too low in energy beside many of their compounds, so one that has been made can seem unstable, most of all where that element is among its competing phases.", "r²SCAN can give a metal moments that are too large, or that the real one lacks, and can choose the wrong order."], "caution": "Some of these results are doubtful; see the notes after them.", "values": {"curie_temperature_K": 384, "mean_field_temperature_K": 559, "curie_weiss_temperature_K": -677, "model_keeps_the_order": true, "magnon_bandwidth_meV": 443, "spin_wave_stiffness_meV_Å2": 964, "exchange_stiffness_pJ_per_m": 6.2, "mean_spins_with_what_they_induce_μB": {"V": 0.69, "Co": 1.4}, "chief_couplings": [{"pair": "V–Co", "distance_Å": 2.49, "neighbours": 4, "spins": "opposed", "J_meV": -34.0}, {"pair": "V–Co", "distance_Å": 4.34, "neighbours": 8, "spins": "opposed", "J_meV": -3.3}, {"pair": "V–V", "distance_Å": 3.55, "neighbours": 4, "spins": "parallel", "J_meV": -9.1}, {"pair": "V–V", "distance_Å": 4.3, "neighbours": 8, "spins": "parallel", "J_meV": -2.2}, {"pair": "Co–Co", "distance_Å": 3.55, "neighbours": 4, "spins": "parallel", "J_meV": -2.2}, {"pair": "Co–Co", "distance_Å": 4.3, "neighbours": 8, "spins": "parallel", "J_meV": 1.3}, {"pair": "Co–Co", "distance_Å": 5.02, "neighbours": 4, "spins": "parallel", "J_meV": -3.0}]}, "structure": {"cell": {"a": 3.55, "c": 6.985}, "sites": [["V", "2a", 0, 0, 0], ["Co", "2c", 0, 0.5, 0.25], ["Ni", "2b", 0, 0, 0.5], ["Ni", "2d", 0, 0.5, 0.75]], "relaxed_in": "r²SCAN", "starting_structure": "a calculated one from the Alexandria database"}, "ground_state": {"method": "r²SCAN", "program": "dft", "energy_above_hull_meV_per_atom": 38, "magnetic_order": "ferrimagnetic"}, "notes_on_the_results": {"notes": ["In this calculation it is a metal. The moment on Ni1 (0.17 μB) counts as induced, and not as a spin. Induced moments are by Hirshfeld's partitioning.", "All of one atom's couplings add up to: V +136, Co +153 meV. In such a sum each counts as positive where it favours this order. The model fades them out between 12 and 24 Å, and each sum is of the faded ones, though the chief couplings are given whole. In the model, parallel spins lie 181 meV per spin above this order, with the structure held.", "In the model this order is stable against every small turn, so no spiral, canting or other order lies lower.", "Pairs with the small moments of V carry 88% of the couplings. Such moments change their size as they turn, which the model leaves out, so the temperatures are rough. Couplings that oppose this order cancel 32% of those that favour it. The Monte Carlo's figure is sensitive to errors in that share. In a ferrimagnet the Curie–Weiss temperature describes only the susceptibility far above the transition, and says little about the transition itself.", "The magnons are from linear spin-wave theory without anisotropy. The higher magnons would be broadened by the electrons' spin flips.", "The response is on a k-mesh of 2,025 points, with a smearing of 0.1 eV.", "A metal's distant couplings converge slowly. In our test on 142 metals of up to 16 atoms, by the force theorem, a k-mesh 1.5 times as fine, with the couplings faded out by 36 Å, changed the mean-field temperature by a median 1%. It changed those stiffnesses and magnon speeds that we would give as values by a median 3%, and one in ten by over 14%, and it reversed the order's stability against small turns in 9 of the metals.", "The remaining notes are on the crystal's structure and ground state.", "Another structure of this formula, one built by analogy with a form of TaCoNi₂, in space group Amm2, lies 14 meV per atom below the crystal."]}, "run_times": {"this_property": ["r²SCAN single point (4 atoms, 400 k-points, spin-polarised, light settings): 5 s on 4 vCPUs (Intel Xeon).", "r²SCAN single point with exchange couplings (4 atoms, 2,025 k-points, spin-polarised): 18 min on 4 vCPUs (Intel Xeon).", "UppASD, classical Heisenberg Monte Carlo temperature scan with the model's ground state and spin waves (2 spins and 2,690 couplings per cell, supercells of some thousands of spins): 8.4 min on 4 vCPUs (AMD EPYC).", "Together these used 1.7 vCPU-hours."]}}